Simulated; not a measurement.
{"formula": "MgRuSi", "space_group": "Fmmm", "property": "optical response and colour of a metal", "method": {"name": "r²SCAN", "program": "dft", "known_error": "In our tests on 21 metals, its reflectance near 633 nm missed the measured one by 4 percentage points in the median, but by 19 to 28 in copper, TiN and AuAl₂, and in an earlier test by 38 in VN."}, "notes": ["The spectrum is that of independent particles, without local fields or spin–orbit coupling. The free electrons' damping isn't calculated, but taken as 0.1 eV. The transitions between bands are smeared by 0.1 eV, and their lifetimes, which would smooth peaks and dips, are left out.", "A reflectance is a flat surface's at normal incidence, and the colour is that of its mirror reflection in daylight. They and ε are means over polarisations. The film is free-standing and has that mean ε, and the sunlight is AM1.5G. The sphere is far smaller than the wavelength, and a value for a range is a mean over photon energy.", "The lowest plasmon is taken as the first energy at which ε₁ rises through zero with an ε₂ under 2, or under 5 if that zero is sharp. The strongest peak of energy loss can lie far higher. Over 8 eV ε₁ often grazes zero, so the plasmon can be many eV wide, and another zero could have counted. Its energy hasn't been tested against measurement."], "caution": "The crystal's structure or ground state is in some doubt; see the notes after the results.", "structure": {"cell": {"a": 5.926, "b": 7.312, "c": 9.264}, "sites": [["Mg", "8f", 0.25, 0.25, 0.25], ["Ru", "8h", 0, 0.2121, 0], ["Si", "8g", 0.3018, 0, 0]], "relaxed_in": "r²SCAN", "starting_structure": "a calculated one from the Alexandria database"}, "values": {"unscreened_plasma_energy_of_free_electrons_eV": 1.54, "least_unscreened_plasma_energy_over_polarisations_eV": 1.02, "polarisation_of_plasmon_and_onset": "along c", "lowest_plasmon_eV": 19.39, "interband_onset_eV": null, "reflectance_percent": {"450 nm": 40, "550 nm": 34, "633 nm": 35, "650 nm": 35}, "permittivity_at_633_nm": {"ε1": 7.9, "ε2": 8.5}, "interband_ε2": {"0.5 eV": 51, "0.75 eV": 43, "1 eV": 13, "1.25 eV": 7.1, "1.5 eV": 7.5, "2 eV": 8.1, "3 eV": 15, "5 eV": 11}, "colour_CIELAB": {"L*": 65, "a*": 2, "b*": -7, "C*": 7}, "sunlight_absorbed_by_an_opaque_piece_percent": 58, "daylight_through_a_10_nm_film_percent": 45, "width_of_hyperbolic_range_eV": 0.06, "absorption_of_a_small_sphere_in_water_um2_per_um3": {"400 to 700 nm": 11, "700 to 1350 nm": 8.5}, "mean_interband_ε2_from_800_to_2500_nm": 23}, "ground_state": {"method": "r²SCAN", "program": "dft", "energy_above_hull_meV_per_atom": 51, "magnetic_order": "none"}, "notes_on_the_results": {"notes": ["The free electrons' plasma energy is 1.54 eV (1.3 along a, 1.0 along b and 2.1 along c). The plasmon is given for light polarised along c, where the crystal conducts best. That polarisation's ε₁ first rises through zero at 0.22 eV, but with an ε₂ of 73 that is too damped to count as a plasmon. The lowest zero that is sharp, or has little loss, is the plasmon at 19.39 eV.", "Up to 8 eV, the mean ε₂ of the transitions between bands has local peaks of 58 at 0.6 eV and 15 at 3.0 eV. For light polarised along c, the ε₂ of the transitions between bands is already over 1 at 0.3 eV, the lowest energy that is looked at, so no onset is given. A clear window, in which it stays under 1 just above the plasmon, is looked for only where the plasmon lies under 5 eV.", "Between 0.5 and 5 eV, a small sphere of it in water absorbs with its most prominent peak at 1.34 eV, where its cross-section for each volume is 11 μm² per μm³ and ε is −3.0 + 6.5i for the polarisation that absorbs most. By 5 eV that cross-section has risen further, to 38. The sphere's plasmon needs ε₁ near −3.5 and a small ε₂.", "From 1.13 eV to 1.19 eV the crystal is hyperbolic: ε₁ is negative for one polarisation and positive for another, and in both larger in size than ε₂. The loss matters least at 1.15 eV, where ε is 8.2 + 7.3i along a, 0.39 + 8.5i along b and −9.8 + 8.9i along c. Its lower end is set by the positive ε₁, and just beyond it ε is 7.3 + 7.5i along a. Its upper end is set by the negative ε₁, and just beyond it ε is −7.7 + 7.9i along c.", "The remaining notes are on the crystal's structure and ground state.", "The crystal lies 51 meV per atom above another structure of this formula, one from OQMD in space group Pnma."]}, "run_times": {"this_property": ["r²SCAN single point with independent-particle optics (6 atoms, 576 k-points, 288-point k-mesh for the optics, 72 bands, k·p interpolation between the k-points): 82 s on 4 vCPUs (Intel Xeon)."]}}